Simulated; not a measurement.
{"series": "Atoms on a site of Ga, beside an adatom of H, in monolayer GaSe", "what_changes": "what is put in", "about": "These values are gathered from the members' own records, and the series may have further members that aren't given here. A pair of members is compared in the methods that have both. The methods disagree on it if two put it in opposite orders, each by more than any stated margin, and it's otherwise too close to tell if one is within that margin. Signs are counted likewise. A percentage is null where the mean size is within the margin. Agreement between methods doesn't show that they're right.", "quantities": [{"quantity": "the neutral defect's formation energy, with every element from its own phase, in eV", "methods_and_checks": ["Plane-wave DFT, of single defects or pairs in free-standing monolayers, in cells of 72 to 252 sites at Γ, with no spin–orbit coupling. Each charge's lowest shape and spin was searched for, and charged cells are corrected to a lone defect. HSE06, r²SCAN+rVV10 and rev-vdW-DF2 are relaxed on their own lattices. The screened hybrid, whose exact exchange follows the sheet's screening, is a single point on HSE06's structure. X_Y is X on a site of Y, v a vacancy, ad an adatom and i an interstitial. The levels missed their lab check, by about 15% of the gap against 12 that were measured on substrates, and ordered those no better than chance. HSE06's type of doping was right in 24 of 26 cases. No formation energy was checked against a measurement."], "members": [{"member": "v_Ga–H_ad", "note": "At the charge 0 the same atoms were 0.1 eV lower as another defect, in HSE06, which isn't counted.", "HSE06": 2.28, "r²SCAN+rVV10": 2.28, "rev-vdW-DF2": 2.07}, {"member": "Na_Ga–H_ad", "note": "At the charge 0, r²SCAN+rVV10 has another shape or spin than HSE06, and rev-vdW-DF2 starts from that. At the charge 0 the same atoms were 0.3 eV lower as another defect, in HSE06, which isn't counted.", "HSE06": 1.73, "r²SCAN+rVV10": 1.54, "rev-vdW-DF2": 1.49}, {"member": "Ge_Ga–H_ad", "note": "At the charge 0 the same atoms were 0.2 eV lower as another defect, in HSE06, which isn't counted.", "HSE06": 2.01, "r²SCAN+rVV10": 2.01, "rev-vdW-DF2": 1.72}, {"member": "In_Ga–H_ad", "note": "At the charge 0 the same atoms were 0.2 eV lower as another defect, in HSE06, which isn't counted.", "HSE06": 2.1, "r²SCAN+rVV10": 2.03, "rev-vdW-DF2": 2.06}, {"member": "Sn_Ga–H_ad", "HSE06": 1.65, "r²SCAN+rVV10": 1.59, "rev-vdW-DF2": 1.38}], "agreement": {"margin": 0.1, "all methods": {"on_each_member's_sign": {"agree": 5, "disagree": 0}, "on_each_pair's_order": {"agree": 7, "disagree": 0, "too_close_to_tell": 3}}, "r²SCAN+rVV10 against HSE06": {"on_each_member's_sign": {"agree": 5, "disagree": 0}, "on_each_pair's_order": {"agree": 8, "disagree": 0, "too_close_to_tell": 2}, "mean_difference": -0.064, "mean_absolute_difference_as_percent_of_the_mean_size": 3.3, "mean_absolute_difference_in_changes_between_members_as_percent_of_their_mean_size": 27.6}, "rev-vdW-DF2 against HSE06": {"on_each_member's_sign": {"agree": 5, "disagree": 0}, "on_each_pair's_order": {"agree": 7, "disagree": 0, "too_close_to_tell": 3}, "mean_difference": -0.21, "mean_absolute_difference_as_percent_of_the_mean_size": 10.7, "mean_absolute_difference_in_changes_between_members_as_percent_of_their_mean_size": 34.4}}}, {"quantity": "the (+1/0) level, in eV above the middle of each method's own gap", "methods_and_checks": ["Plane-wave DFT, of single defects or pairs in free-standing monolayers, in cells of 72 to 252 sites at Γ, with no spin–orbit coupling. Each charge's lowest shape and spin was searched for, and charged cells are corrected to a lone defect. HSE06, r²SCAN+rVV10 and rev-vdW-DF2 are relaxed on their own lattices. The screened hybrid, whose exact exchange follows the sheet's screening, is a single point on HSE06's structure. X_Y is X on a site of Y, v a vacancy, ad an adatom and i an interstitial. The levels missed their lab check, by about 15% of the gap against 12 that were measured on substrates, and ordered those no better than chance. HSE06's type of doping was right in 24 of 26 cases. No formation energy was checked against a measurement."], "members": [{"member": "v_Ga–H_ad", "note": "HSE06's gap is 2.85 eV. At the charge 0 the same atoms were 0.1 eV lower as another defect, in HSE06, which isn't counted. In HSE06 the charge +1 is never the lowest (negative U).", "HSE06": -1.44, "screened hybrid": -1.45, "r²SCAN+rVV10": -1.43, "rev-vdW-DF2": -1.09}, {"member": "Na_Ga–H_ad", "note": "HSE06's gap is 2.85 eV. At the charge 0, r²SCAN+rVV10 has another shape or spin than HSE06, and rev-vdW-DF2 starts from that. At the charge 0 the same atoms were 0.3 eV lower as another defect, in HSE06, which isn't counted. In HSE06 the charge 0 is never the lowest (negative U).", "HSE06": -0.5, "screened hybrid": -0.59, "r²SCAN+rVV10": -0.77, "rev-vdW-DF2": -0.46}, {"member": "Ge_Ga–H_ad", "note": "HSE06's gap is 2.85 eV. At the charge 0 the same atoms were 0.2 eV lower as another defect, in HSE06, which isn't counted.", "HSE06": -1.12, "screened hybrid": -1.11, "r²SCAN+rVV10": -1.2, "rev-vdW-DF2": -1.02}, {"member": "In_Ga–H_ad", "note": "HSE06's gap is 2.85 eV. At the charge 0 the same atoms were 0.2 eV lower as another defect, in HSE06, which isn't counted. In HSE06 the charge 0 is never the lowest (negative U).", "HSE06": 0.27, "screened hybrid": 0.18, "r²SCAN+rVV10": 0.09, "rev-vdW-DF2": 0.34}, {"member": "Sn_Ga–H_ad", "note": "HSE06's gap is 2.85 eV. In HSE06 the charge +1 is never the lowest (negative U).", "HSE06": -1.38, "screened hybrid": -1.41, "r²SCAN+rVV10": -1.5, "rev-vdW-DF2": -1.26}], "agreement": {"margin": 0.1, "all methods": {"on_each_member's_sign": {"agree": 4, "disagree": 0, "too_close_to_tell": 1}, "on_each_pair's_order": {"agree": 8, "disagree": 0, "too_close_to_tell": 2}}, "screened hybrid against HSE06": {"on_each_member's_sign": {"agree": 5, "disagree": 0}, "on_each_pair's_order": {"agree": 9, "disagree": 0, "too_close_to_tell": 1}, "mean_difference": -0.042, "mean_absolute_difference_as_percent_of_the_mean_size": 4.9, "mean_absolute_difference_in_changes_between_members_as_percent_of_their_mean_size": 6.5}, "r²SCAN+rVV10 against HSE06": {"on_each_member's_sign": {"agree": 4, "disagree": 0, "too_close_to_tell": 1}, "on_each_pair's_order": {"agree": 9, "disagree": 0, "too_close_to_tell": 1}, "mean_difference": -0.128, "mean_absolute_difference_as_percent_of_the_mean_size": 14.0, "mean_absolute_difference_in_changes_between_members_as_percent_of_their_mean_size": 15.3}, "rev-vdW-DF2 against HSE06": {"on_each_member's_sign": {"agree": 5, "disagree": 0}, "on_each_pair's_order": {"agree": 8, "disagree": 0, "too_close_to_tell": 2}, "mean_difference": 0.136, "mean_absolute_difference_as_percent_of_the_mean_size": 14.4, "mean_absolute_difference_in_changes_between_members_as_percent_of_their_mean_size": 15.6}}}, {"quantity": "the (0/-1) level, in eV above the middle of each method's own gap", "methods_and_checks": ["Plane-wave DFT, of single defects or pairs in free-standing monolayers, in cells of 72 to 252 sites at Γ, with no spin–orbit coupling. Each charge's lowest shape and spin was searched for, and charged cells are corrected to a lone defect. HSE06, r²SCAN+rVV10 and rev-vdW-DF2 are relaxed on their own lattices. The screened hybrid, whose exact exchange follows the sheet's screening, is a single point on HSE06's structure. X_Y is X on a site of Y, v a vacancy, ad an adatom and i an interstitial. The levels missed their lab check, by about 15% of the gap against 12 that were measured on substrates, and ordered those no better than chance. HSE06's type of doping was right in 24 of 26 cases. No formation energy was checked against a measurement."], "members": [{"member": "v_Ga–H_ad", "note": "HSE06's gap is 2.85 eV. At the charge 0 the same atoms were 0.1 eV lower as another defect, in HSE06, which isn't counted.", "HSE06": 0.91, "screened hybrid": 0.8, "r²SCAN+rVV10": 0.75, "rev-vdW-DF2": 0.87}, {"member": "Na_Ga–H_ad", "note": "HSE06's gap is 2.85 eV. At the charge 0, r²SCAN+rVV10 has another shape or spin than HSE06, and rev-vdW-DF2 starts from that. At the charge 0 the same atoms were 0.3 eV lower as another defect, in HSE06, which isn't counted. At the charge -1 the same atoms were 0.2 eV lower as another defect, in r²SCAN+rVV10's rough search, which isn't counted. In HSE06 the charge 0 is never the lowest (negative U).", "HSE06": -0.79, "screened hybrid": -0.81, "r²SCAN+rVV10": -0.81, "rev-vdW-DF2": -0.49}, {"member": "Ge_Ga–H_ad", "note": "HSE06's gap is 2.85 eV. At the charge 0 the same atoms were 0.2 eV lower as another defect, in HSE06, which isn't counted. At the charge -1 the same atoms were 0.5 eV lower as another defect, in r²SCAN+rVV10's rough search, which isn't counted.", "HSE06": 1.57, "screened hybrid": 1.54, "r²SCAN+rVV10": 1.44}, {"member": "In_Ga–H_ad", "note": "HSE06's gap is 2.85 eV. At the charge 0 the same atoms were 0.2 eV lower as another defect, in HSE06, which isn't counted. At the charge -1 the same atoms were 0.5 eV lower as another defect, in r²SCAN+rVV10's rough search, which isn't counted. In HSE06 the charge 0 is never the lowest (negative U).", "HSE06": 0.12, "screened hybrid": 0.17, "r²SCAN+rVV10": 0.03, "rev-vdW-DF2": 0.08}, {"member": "Sn_Ga–H_ad", "note": "HSE06's gap is 2.85 eV.", "HSE06": 1.53, "screened hybrid": 1.54, "r²SCAN+rVV10": 1.4}], "agreement": {"margin": 0.1, "all methods": {"on_each_member's_sign": {"agree": 4, "disagree": 0, "too_close_to_tell": 1}, "on_each_pair's_order": {"agree": 9, "disagree": 0, "too_close_to_tell": 1}}, "screened hybrid against HSE06": {"on_each_member's_sign": {"agree": 5, "disagree": 0}, "on_each_pair's_order": {"agree": 9, "disagree": 0, "too_close_to_tell": 1}, "mean_difference": -0.02, "mean_absolute_difference_as_percent_of_the_mean_size": 4.5, "mean_absolute_difference_in_changes_between_members_as_percent_of_their_mean_size": 5.9}, "r²SCAN+rVV10 against HSE06": {"on_each_member's_sign": {"agree": 4, "disagree": 0, "too_close_to_tell": 1}, "on_each_pair's_order": {"agree": 9, "disagree": 0, "too_close_to_tell": 1}, "mean_difference": -0.106, "mean_absolute_difference_as_percent_of_the_mean_size": 10.8, "mean_absolute_difference_in_changes_between_members_as_percent_of_their_mean_size": 5.2}, "rev-vdW-DF2 against HSE06": {"on_each_member's_sign": {"agree": 2, "disagree": 0, "too_close_to_tell": 1}, "on_each_pair's_order": {"agree": 3, "disagree": 0}, "mean_difference": 0.0733, "mean_absolute_difference_as_percent_of_the_mean_size": 20.9, "mean_absolute_difference_in_changes_between_members_as_percent_of_their_mean_size": 20.0}}}]}